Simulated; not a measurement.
{"formula": "Sc4Ni2PtCu", "space_group": "R-3m", "property": "optical response and colour of a metal", "method": {"name": "r²SCAN", "program": "dft", "known_error": "In our tests on 21 metals, its reflectance near 633 nm missed the measured one by 4 percentage points in the median, but by 19 to 28 in copper, TiN and AuAl₂, and in an earlier test by 38 in VN."}, "notes": ["The spectrum is that of independent particles, without local fields or spin–orbit coupling. The free electrons' damping isn't calculated, but taken as 0.1 eV. The transitions between bands are smeared by 0.1 eV, and their lifetimes, which would smooth peaks and dips, are left out.", "A reflectance is a flat surface's at normal incidence, and the colour is that of its mirror reflection in daylight. They and ε are means over polarisations. The film is free-standing and has that mean ε, and the sunlight is AM1.5G. The sphere is far smaller than the wavelength, and a value for a range is a mean over photon energy. The dip is the lowest clear local minimum from 390 to 750 nm, and its place is only rough.", "The lowest plasmon is taken as the first energy at which ε₁ rises through zero with an ε₂ under 2, or under 5 if that zero is sharp. The strongest peak of energy loss can lie far higher. Over 8 eV ε₁ often grazes zero, so the plasmon can be many eV wide, and another zero could have counted. Its energy hasn't been tested against measurement."], "values": {"unscreened_plasma_energy_of_free_electrons_eV": 4.58, "least_unscreened_plasma_energy_over_polarisations_eV": 4.49, "polarisation_of_plasmon_and_onset": "none, as they are those of the mean ε", "lowest_plasmon_eV": 13.11, "interband_onset_eV": null, "reflectance_percent": {"450 nm": 32, "550 nm": 38, "633 nm": 45, "650 nm": 49}, "permittivity_at_633_nm": {"ε1": -2.3, "ε2": 7.2}, "dip_in_reflectance": {"wavelength_nm": 420, "reflectance_percent": 31}, "interband_ε2": {"0.5 eV": 98, "0.75 eV": 31, "1 eV": 18, "1.25 eV": 13, "1.5 eV": 9.5, "2 eV": 7.0, "3 eV": 7.6, "5 eV": 9.5}, "plasmonic_quality_−ε1/ε2_at_633_nm": 0.32, "colour_CIELAB": {"L*": 68, "a*": 2, "b*": 7, "C*": 7}, "sunlight_absorbed_by_an_opaque_piece_percent": 40, "daylight_through_a_10_nm_film_percent": 47, "width_of_hyperbolic_range_eV": 0.0, "absorption_of_a_small_sphere_in_water_um2_per_um3": {"400 to 700 nm": 24, "700 to 1350 nm": 7.6}, "mean_interband_ε2_from_800_to_2500_nm": 26}, "structure": {"cell": {"a": 4.528, "c": 22.25}, "sites": [["Sc", "6c", 0, 0, 0.126], ["Sc", "6c", 0, 0, 0.3762], ["Ni", "6c", 0, 0, 0.2511], ["Pt", "3a", 0, 0, 0], ["Cu", "3b", 0, 0, 0.5]], "relaxed_in": "r²SCAN", "starting_structure": "a calculated one from the Alexandria database"}, "ground_state": {"method": "r²SCAN", "program": "dft", "energy_above_hull_meV_per_atom": 9, "magnetic_order": "none"}, "notes_on_the_results": {"notes": ["The free electrons' plasma energy is 4.58 eV (4.5 across c and 4.8 along c). The mean ε₁ first rises through zero at 2.12 eV, but with an ε₂ of 7.7 that is too damped to count as a plasmon. The lowest zero that is sharp, or has little loss, is the plasmon at 13.11 eV.", "Up to 8 eV, the mean ε₂ of the transitions between bands has a local peak of 13 at 3.8 eV. It is already over 1 at 0.3 eV, the lowest energy that is looked at, so no onset is given. A clear window, in which it stays under 1 just above the plasmon, is looked for only where the plasmon lies under 5 eV.", "Between 0.5 and 5 eV, a small sphere of it in water absorbs with its most prominent peak at 1.94 eV, where its cross-section for each volume is 28 μm² per μm³ and ε is −2.9 + 7.2i for the polarisation that absorbs most. By 5 eV that cross-section has risen further, to 49. The sphere's plasmon needs ε₁ near −3.5 and a small ε₂.", "From 4.53 eV to 5.05 eV, ε₁ is negative for one polarisation and positive for another, and that is the widest of several such stretches. But to count as hyperbolic it has to be larger in size than ε₂ in both, and no such range is 0.05 eV wide. Within that stretch it comes nearest at 4.68 eV, where ε is −0.48 + 9.8i across c and 0.39 + 9.6i along c."]}, "run_times": {"this_property": ["r²SCAN single point with independent-particle optics (8 atoms, 500 k-points, 135 bands, k·p interpolation between the k-points): 65 s on 4 vCPUs (AMD EPYC)."]}}